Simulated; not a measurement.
{"formula": "Y6TaO12", "space_group": "R-3", "property": "a calculation that gave no result", "of": {"calculation": "the phonons' Boltzmann equation", "settings": {"functional": "r2SCAN", "temperature": 300, "grain": 100}}, "method": {"name": "the phonons' Boltzmann equation, for the crystal as relaxed in r²SCAN", "program": "dft"}, "notes": ["The remaining notes are on the crystal's structure and ground state.", "Without a U, r²SCAN can turn an insulating oxide or halide with moments into a metal.", "r²SCAN can give a metal moments that are too large, or that the real one lacks, and can choose the wrong order."], "structure": {"cell": {"a": 9.784, "c": 9.303}, "sites": [["Y", "18f", 0.049, 0.2601, 0.6499], ["Ta", "3a", 0, 0, 0], ["O", "18f", 0.0361, 0.223, 0.4004], ["O", "18f", 0.0397, 0.1917, 0.8888]], "relaxed_in": "r²SCAN", "starting_structure": "a calculated one from the Alexandria database"}, "ground_state": {"method": "r²SCAN", "program": "dft", "energy_above_hull_meV_per_atom": 25, "magnetic_order": "ferromagnetic"}, "notes_on_the_results": {"notes": ["The conductivity isn't settled, since in 2 of the first 2 pairs of displaced supercells the electrons settled with other magnetic moments than the crystal's at rest. The supercells have other k-points and another smearing than the ground state, which can change a metal's moments too.", "The remaining notes are on the crystal's structure and ground state.", "The ground state's Fermi level lies about 0.1 eV below a gap of about 4.6 eV, with 1 hole between them for every 19 atoms."]}, "run_times": {"this_calculation": ["Drawing of randomly displaced supercells: 2 s on 4 vCPUs (AMD EPYC).", "r²SCAN single point, 4 runs (spin-polarised): from 36 s (57 atoms, 3×3×3 k-mesh) to 2.2 min (95 atoms, 18 k-points) on 16 vCPUs (AMD EPYC), summing to 5.2 min.", "Together these used 83 vCPU-minutes."]}}